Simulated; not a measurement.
{"formula": "HfZrO4", "space_group": "P-4m2", "property": "point defect", "of": {"defect": "O vacancy", "site": ["O", "2g", 0, 0.5, 0.1951]}, "method": {"name": "DD-RSH-CAM supercell at one k-point, with the atoms held where r²SCAN left them after a search in PBEsol, and corrected for its size", "program": "VASP 6.6.1, with our DFT code for the band gap and the permittivities, and pydefect 0.10.1 for the correction", "known_error": "Seven anion vacancies' levels were 0.2 eV from measured ones on average."}, "notes": ["VASP then ran DD-RSH-CAM on three of the defect's structures and on the perfect cell, with the atoms held. Those are the states that were stable in r²SCAN or might become so, and the hybrid hasn't tested any other charge. The valence-band top is the perfect cell's highest level, moved by r²SCAN's step from its k-point to the true top, and the gap of 6.9 eV is DD-RSH-CAM's by our DFT code. These values leave out spin–orbit coupling, which hardly changes the ground state's gap. DD-RSH-CAM's share of exact exchange falls from 100% at short range to 20% at long range, which is the inverse of the crystal's electronic permittivity, and is half way between at 0.3 Å. Where a band edge is made of d levels whose shell isn't full, DD-RSH-CAM's gap can be far too wide: by 1 to 3 eV in the monoxides from MnO to NiO (Liu et al., 2020, J. Phys.: Condens. Matter 32, 015502). In our tests it is 0.7 eV too wide in TiO₂, whose shell is empty, and in LiCoO₂, whose cobalt has no moment, it is 6.5 eV where HSE06 gives 4.2.", "The remaining notes are on the crystal's structure and ground state.", "The gap in r²SCAN is typically 20 to 30% too narrow, by our tests."], "caution": "Some of these results are doubtful; see the notes after them.", "structure": {"cell": {"a": 3.589, "c": 5.215}, "sites": [["Hf", "1a", 0, 0, 0], ["Zr", "1c", 0.5, 0.5, 0.5], ["O", "2g", 0, 0.5, 0.1951], ["O", "2g", 0, 0.5, 0.6979]], "relaxed_in": "r²SCAN", "starting_structure": "an ordered model of a disordered alloy, made by putting other elements into a structure from the Materials Project or the Crystallography Open Database and relaxing it with the learned potential PET-OMat"}, "values": {"host_band_gap_eV": 6.94, "stable_charges": [2, 0], "further_charges_may_be_stable": true, "transition_levels": [{"charges": "+2/0", "above_valence_band_eV": 5.22, "below_conduction_band_eV": 1.72}]}, "ground_state": {"method": "r²SCAN", "program": "our DFT code", "energy_above_hull_meV_per_atom": 38, "magnetic_order": "none"}, "notes_on_the_results": {"notes": ["Charges from +2 to 0 were calculated, in a supercell of 60 atoms whose images lie 9.6 Å apart. There, at one mean-value k-point, away from Γ, VASP relaxed seven defect structures with PBEsol, and then, with r²SCAN, the best at each charge that the defect held. A relaxation stops, often at its first step in the second functional, once it is predicted to gain under 4 meV more in the first or 8 meV in the second, and that gain is counted. One that runs out of steps may have up to 50 meV left. The size correction (after Kumagai and Oba) uses a static permittivity of 17 to 104 by axis. Of two sites it is on the one that is lowest at a charge of +2, by 0.14 eV in PBEsol. Its other charges were started only there, and on another site its levels may differ.", "As the Fermi level rises through the gap, the defect's charge goes from +2 to 0. (+2/0) lies 5.22 eV above the valence-band top and 1.72 eV below the conduction-band bottom. It takes more than one electron at once, but there the charge +1 lies 0.07 eV higher, so near that a negative U isn't shown. No negative state was found to be stable in the gap.", "Counting from the valence-band top, the study from r²SCAN's energies, in HSE06's gap of 6.0 eV, has (+2/0) at 4.61 eV. That puts (+2/0) 1.35 eV below HSE06's conduction-band bottom.", "At a charge of +2, its 2 nearest Hf (at first 2.06 Å away) move about 0.25 Å outwards, and its 2 nearest Zr (at first 2.40 Å away) move about 0.15 Å outwards. At a charge of 0, its 2 nearest Hf (at first 2.06 Å away) move about 0.1 Å inwards, and its 2 nearest Zr (at first 2.40 Å away) move by under 0.05 Å on average.", "No run was made at a negative charge, since the search stops where PBEsol shows no level of the defect's own for more electrons, so such a state isn't ruled out."]}, "run_times": {"this_property": ["Our DFT code, r²SCAN DFPT permittivity and Born charges with their ground state (6 atoms, 150 k-points, further k-points of its own for the field's response): 7 s on 4 vCPUs (AMD EPYC).", "Our DFT code, RPA@r²SCAN dielectric matrix at one q-point with its ground state (6 atoms, 8 k-points, 603 empty bands, 150 eV screening cutoff): 6 s on 4 vCPUs (AMD EPYC).", "Our DFT code, DD-RSH-CAM single point (6 atoms, 72 k-points): 11 s on 16 vCPUs (AMD EPYC).", "Our DFT code, DD-RSH-CAM's screened stand-in single point with band energies (6 atoms, 72 k-points, bands at 2 k-points): 18 s on 16 vCPUs (AMD EPYC).", "Our DFT code, r²SCAN single point (6 atoms, 150 k-points): 4 s on 4 vCPUs (AMD EPYC).", "Our DFT code, HSE06 single point with band energies (6 atoms, 72 k-points, bands at 2 k-points): 11 s on 16 vCPUs (AMD EPYC).", "Our DFT code, r²SCAN single point with band energies (6 atoms, 256 k-points, bands at 4 k-points): 5 s on 4 vCPUs (AMD EPYC).", "Our DFT code, r²SCAN DFPT Γ-point phonons, permittivity and Born charges with their ground state (6 atoms, 150 k-points, further k-points of its own for the field's response): 18 s on 4 vCPUs (AMD EPYC).", "pydefect, finite-size charge corrections, 9 runs: 1 to 3 s each on 4 vCPUs (AMD EPYC), summing to 21 s.", "Its runs, timed or not, include those on the perfect crystal, and the semilocal search for the defect's structures."]}}